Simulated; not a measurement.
{"formula": "CoRhPt", "space_group": "C2/m", "property": "orbital make-up of the electronic states", "method": {"name": "r²SCAN, with Löwdin's projections of the states", "program": "our DFT code", "known_error": "In our tests on 61 crystals, our DFT code and VASP agreed within 0.05 eV on a centre and 1 point on a share nine times in ten, but another choice of orbitals often changes a share by 10 to 60% of itself, and typically moves a centre by 0.1 eV, or by 0.3 for an early metal's d and 0.7 for a metal's p."}, "notes": ["Our DFT code projects the states on free atoms' orbitals, made orthogonal by Löwdin's method, and our own script averages over energy, so counts and shares are approximate.", "A shell's centre is the mean energy of the middle 80% of its filled states, over all its element's atoms, and its marks are the means around their 10% and 90% points. Its count includes its share of the bonds, so a formally empty shell has one too.", "Energies are from the Fermi level, and states are counted down to −12 eV. A shell may have gaps between its marks, so its centre is a mean and needn't be a level. Weight in a distant band can pull a mark far out, and the centre too.", "Densities of states are of both spins, and are converged to about 5%, except beside narrow peaks and in dips. Those at the Fermi level are averaged over about 0.1 eV, so beside a steep edge they take in its tail.", "The rest of the states lies in shells that aren't named, such as most elements' outer s, or in no orbital, as between the atoms. Most metals' empty p shells aren't projected on, so their neighbours' counts and shares take in part of that weight.", "These states are calculated without spin–orbit coupling, which would split Pt 5d.", "The remaining notes are on the crystal's structure and ground state.", "r²SCAN puts the magnetic metals Cr, Fe and Co too low in energy beside many of their compounds, so one that has been made can seem unstable, most of all where that element is among its competing phases.", "The magnetic orders were compared without spin–orbit coupling, which is strong on Rh, and can change which is lowest.", "r²SCAN can give a metal moments that are too large, or that the real one lacks, and can choose the wrong order."], "values": {"filled_shells": {"Co 3d": {"electrons_per_atom": 7.6, "centre_eV": -3.11, "lower_mark_eV": -5.3, "upper_mark_eV": -0.8}, "Rh 4d": {"electrons_per_atom": 8.3, "centre_eV": -2.78, "lower_mark_eV": -5.5, "upper_mark_eV": -0.6}, "Pt 5d": {"electrons_per_atom": 9.0, "centre_eV": -3.62, "lower_mark_eV": -6.0, "upper_mark_eV": -1.0}}, "states_at_the_fermi_level_per_eV_per_atom": 0.73, "mean_states_per_eV_per_atom_in_ranges_from_the_fermi_level": {"−1.5 to 0 eV": 1.3, "−0.3 to 0 eV": 0.76, "0 to 0.3 eV": 0.8, "0 to 1.5 eV": 0.95}, "shares_at_the_fermi_level_percent": {"Co 3d": 36, "Rh 4d": 32, "Pt 5d": 21, "the rest": 11}, "states_at_the_fermi_level_per_eV_per_atom_of_its_element": {"Co 3d": 0.79, "Rh 4d": 0.7, "Pt 5d": 0.46}}, "structure": {"cell": {"a": 11.379, "b": 2.708, "c": 5.435, "beta": 103.77}, "sites": [["Co", "4i", 0.002, 0, 0.2688], ["Rh", "4i", 0.3408, 0, 0.419], ["Pt", "4i", 0.3444, 0, 0.9213]], "relaxed_in": "r²SCAN", "starting_structure": "a calculated one from the Alexandria database"}, "ground_state": {"method": "r²SCAN", "program": "our DFT code", "energy_above_hull_meV_per_atom": 24, "magnetic_order": "ferromagnetic"}, "notes_on_the_results": {"notes": ["Within 1.5 eV of the Fermi level the density of states, per eV and atom and averaged over about 0.1 eV, is highest (1.60) at −1.00 eV. Within 1.5 eV of the Fermi level it is lowest (0.33) at the upper end of that range."]}, "run_times": {"this_property": ["Our DFT code, r²SCAN single point with density of states (6 atoms, 1,183 k-points, 8,125-point k-mesh for the density of states, spin-polarised): 2.7 min on 16 vCPUs (Intel Xeon)."]}}